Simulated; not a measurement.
{"formula": "Ti2Cu2GeSiAs2", "space_group": "P-4m2", "property": "orbital make-up of the electronic states", "method": {"name": "r²SCAN, with Löwdin's projections of the states", "program": "our DFT code", "known_error": "In our tests on 61 crystals, our DFT code and VASP agreed within 0.05 eV on a centre and 1 point on a share nine times in ten, but another choice of orbitals often changes a share by 10 to 60% of itself, and typically moves a centre by 0.1 eV, or by 0.3 for an early metal's d and 0.7 for a metal's p."}, "notes": ["Our DFT code projects the states on free atoms' orbitals, made orthogonal by Löwdin's method, and our own script averages over energy, so counts and shares are approximate.", "A shell's centre is the mean energy of the middle 80% of its filled states, over all its element's atoms, and its marks are the means around their 10% and 90% points. Its count includes its share of the bonds, so a formally empty shell has one too.", "Energies are from the Fermi level, and states are counted down to −12 eV, or −17 for Ti 3d, Ge 4s, Ge 4p, Si 3p, As 4s and As 4p. A shell may have gaps between its marks, so its centre is a mean and needn't be a level. Weight in a distant band can pull a mark far out, and the centre too.", "Densities of states are of both spins, and are converged to about 5%, except beside narrow peaks and in dips. Those at the Fermi level are averaged over about 0.1 eV, so beside a steep edge they take in its tail.", "The rest of the states lies in shells that aren't named, such as most elements' outer s, or in no orbital, as between the atoms. Most metals' empty p shells aren't projected on, so their neighbours' counts and shares take in part of that weight."], "structure": {"cell": {"a": 3.566, "c": 9.344}, "sites": [["Ti", "2g", 0, 0.5, 0.282], ["Cu", "1a", 0, 0, 0], ["Cu", "1b", 0.5, 0.5, 0], ["Ge", "1c", 0.5, 0.5, 0.5], ["Si", "1d", 0, 0, 0.5], ["As", "2g", 0, 0.5, 0.8129]], "relaxed_in": "r²SCAN", "starting_structure": "a calculated one from the Open Quantum Materials Database"}, "values": {"filled_shells": {"Ti 3d": {"electrons_per_atom": 3.0, "centre_eV": -2.39, "lower_mark_eV": -6.4, "upper_mark_eV": -0.7}, "Cu 3d": {"electrons_per_atom": 9.7, "centre_eV": -3.72, "lower_mark_eV": -5.1, "upper_mark_eV": -2.3}, "Ge 4s": {"electrons_per_atom": 1.3, "centre_eV": -9.36, "lower_mark_eV": -12.5, "upper_mark_eV": -4.1}, "Ge 4p": {"electrons_per_atom": 2.9, "centre_eV": -4.29, "lower_mark_eV": null, "upper_mark_eV": -1.4}, "Si 3p": {"electrons_per_atom": 2.8, "centre_eV": null, "lower_mark_eV": null, "upper_mark_eV": -1.4}, "As 4s": {"electrons_per_atom": 1.6, "centre_eV": -12.09, "lower_mark_eV": -13.2, "upper_mark_eV": -7.0}, "As 4p": {"electrons_per_atom": 4.0, "centre_eV": -4.3, "lower_mark_eV": -6.7, "upper_mark_eV": -1.4}}, "states_at_the_fermi_level_per_eV_per_atom": 0.22, "mean_states_per_eV_per_atom_in_ranges_from_the_fermi_level": {"−1.5 to 0 eV": 0.36, "−0.3 to 0 eV": 0.17, "0 to 0.3 eV": 0.31, "0 to 1.5 eV": 0.49}, "shares_at_the_fermi_level_percent": {"Ti 3d": 60, "As 4p": 12, "Si 3p": 7, "Ge 4p": 6, "Cu 3d": 5, "Ge 4s": 1, "the rest": 8}, "states_at_the_fermi_level_per_eV_per_atom_of_its_element": {"Ti 3d": 0.54, "Cu 3d": 0.045, "Ge 4s": 0.021, "Ge 4p": 0.11, "Si 3p": 0.12, "As 4s": 0.003, "As 4p": 0.11}}, "ground_state": {"method": "r²SCAN", "program": "our DFT code", "energy_above_hull_meV_per_atom": 75, "magnetic_order": "none"}, "notes_on_the_results": {"notes": ["Part of Si 3p lies far down, among the s bands, which pull its lower mark down to −10.2 eV, and can pull its centre too, which comes out at −4.23 eV, so neither is given as a value.", "Part of Ge 4p lies far down, among the s bands, which pull its lower mark down to −9.6 eV, so that isn't given as a value.", "Within 1.5 eV of the Fermi level the density of states, per eV and atom and averaged over about 0.1 eV, is highest (0.97) at the upper end of that range. Within 1.5 eV of the Fermi level it is lowest (0.16) at −0.15 eV."]}, "run_times": {"this_property": ["Our DFT code, r²SCAN single point with density of states (8 atoms, 400 k-points, 2,268-point k-mesh for the density of states): 83 s on 4 vCPUs (AMD EPYC)."]}}